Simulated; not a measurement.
{"formula": "HfO2", "space_group": "Pbca", "property": "vacancy", "of": {"defect": "O vacancy", "site": ["O", "8c", 0.0023, 0.0229, 0.7385], "charge": 0}, "method": {"name": "r²SCAN supercell, relaxed in a fixed cell", "program": "dft", "known_error": "In 25 pure metals the vacancy's energy was 0.3 eV from the measured one on average and up to 1.1 eV off, and O's in twelve oxides 0.8 eV and up to 1.9; no alloy or metallic compound was checked, and of magnetic compounds only two oxides, whose O vacancies were 0.3 and 0.9 eV too high."}, "notes": ["It is in a supercell of 96 atoms that repeats every 10.5 Å.", "In the compound the chemical potential of O is at most its element's, and wherever it is lower, the vacancy costs less by as much.", "Only the neutral defect was calculated, though in a crystal with a gap a charged one may cost less.", "An element's sites are numbered in the order in which the structure lists them.", "The values leave out spin–orbit coupling.", "The remaining notes are on the crystal's structure and ground state.", "The measured crystal that matches it was made under high pressure, and may be only metastable at normal pressure.", "A real form can lie above another if it is made at high pressure or temperature. DFT can also misrank two forms, as r²SCAN puts rutile above anatase, and hcp Co above bcc.", "The gap in r²SCAN is typically 20 to 30% too narrow, by our tests."], "values": {"formation_energy_with_its_atom_put_in_its_element_eV": 6.56, "the_same_with_no_atom_moved_eV": 6.66, "element_as": "O₂ molecules", "change_of_net_moment_muB": 0.0}, "structure": {"cell": {"a": 5.063, "b": 10.012, "c": 5.23}, "sites": [["Hf", "8c", 0.2453, 0.1155, 0.0351], ["O", "8c", 0.0023, 0.0229, 0.7385], ["O", "8c", 0.1275, 0.7102, 0.3742]], "relaxed_in": "r²SCAN", "starting_structure": "a measured one from the Crystallography Open Database"}, "ground_state": {"method": "r²SCAN", "program": "dft", "energy_above_hull_meV_per_atom": 15, "magnetic_order": "none"}, "notes_on_the_results": {"notes": ["Of the sites that DFT relaxed, the cheapest is O1.", "Relaxing moves the nearest atoms: 4 Hf by 0.01 Å inwards on average; 4 O by 0.05 Å inwards on average.", "The crystal's gap in r²SCAN is 4.83 eV, and the vacancy leaves 2.0 electrons in it, about 2.7 eV above the valence band.", "A learned potential (PET-OMat) gave DFT its first guesses, and found no other low minimum by pushing the atoms around this vacancy. Also relaxed: O2, 0.33 eV higher (its largest move is O's 0.07 Å and its highest filled level lies about 3.0 eV above the valence band).", "The remaining notes are on the crystal's structure and ground state.", "The crystal lies 15 meV per atom above another structure of this formula, a measured one (COD 1528988) in space group P2_1/c."]}, "run_times": {"this_property": ["The learned potential PET-OMat, relaxations of a supercell with a vacancy (95 atoms, 2 defect positions): 2.2 min on 16 vCPUs (Intel Xeon).", "r²SCAN relaxation in a fixed cell, 3 runs (9 k-points): from 1.8 min (96 atoms, 4 steps) to 2.7 min (95 atoms, 7 steps) on 16 vCPUs (AMD EPYC), summing to 6.4 min.", "r²SCAN single point, 7 runs (95 atoms): from 60 s (9 k-points) to 2.5 min (3×3×3 k-mesh) on 16 vCPUs (AMD EPYC), summing to 12 min.", "r²SCAN single point, 2 runs (24 atoms): 17 s (36 k-points) and 29 s (108 k-points) on 4 vCPUs (AMD EPYC).", "Together these used 5.7 vCPU-hours.", "Its runs, timed or not, include those on the perfect crystal, but not any shared ones behind its element's energy."]}}